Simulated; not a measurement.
{"formula": "CaV2O6", "space_group": "C2/m", "property": "the electronic and static permittivities, Born charges and optical vibrations at Γ", "method": {"name": "the dielectric response, starting from the crystal as relaxed in PBEsol", "program": "our DFT code", "run_in": "PBEsol", "as_run": ["Our DFT code calculated the response to a field and the vibrations at Γ by perturbation theory in PBEsol, for the relaxed crystal."], "by_quantity": ["birefringence: PBEsol, of the electrons alone, at long wavelengths; in size", "refractive index: PBEsol, of the electrons alone, at long wavelengths"], "in_general": "Perturbation theory gives the electronic permittivity and, except in most magnets, the Born charges. Where it can't take the ground state's functional, another stands in. Harmonic vibrations give the ions' part. Against measurements, r²SCAN's electronic permittivity was typically 5% off (HSE06's 2%), at worst 31% high or 66% low, and the top frequency 3%. Across 120 crystals, r²SCAN's static permittivity was typically 4% off below 20, and 21% above. Our DFT code gives the electrons' response and force constants. A repeat uses VASP. Our own scripts take slopes where runs give only forces or Berry phases, impose symmetry and sum rules, find the modes, and apply Gonze and Lee's formulas."}, "notes": ["Our DFT code calculated the response to a field and the vibrations at Γ by perturbation theory in PBEsol, for the relaxed crystal."], "structure": {"cell": {"a": 10.46, "b": 3.616, "c": 7.165, "beta": 101.85}, "sites": [["Ca", "2a", 0, 0, 0], ["V", "4i", 0.2468, 0, 0.6753], ["O", "4i", 0.1112, 0, 0.7522], ["O", "4i", 0.2398, 0, 0.3963], ["O", "4i", 0.373, 0, 0.8629]], "relaxed_in": "PBEsol", "starting_structure": "a calculated one from the Materials Project"}, "values": {"electronic_permittivity": 3.87, "static_permittivity": 11.2, "refractive_index": 1.967, "birefringence": 0.289, "lowest_optical_vibration_at_Γ_in_cm⁻¹": 95, "highest_vibration_at_Γ_without_the_longitudinal_shift_in_cm⁻¹": 993, "highest_vibration_at_Γ_with_the_longitudinal_shift_in_cm⁻¹": 1040}, "notes_on_the_results": {"notes": ["Electronic permittivity ε∞, with the ions held: 4.51 along b, and from 3.36 to 3.73 in the plane of a and c, with a mean of 3.87. Well below the gap and above the vibrations, the mean gives a refractive index of 1.967, and the birefringence is 0.289.", "Born charges in e, as means over directions: Ca +3.03 (principal values +2.49, +3.26 and +3.33), V +4.16 (principal values +3.02, +3.60 and +5.86), O1 −1.44 (principal values −3.02, −0.77 and −0.54), O2 −2.31 (principal values −4.77, −1.81 and −0.34), O3 −1.92 (principal values −3.53, −1.56 and −0.67).", "Static permittivity, with the ions free and the cell held: 17.0 along b, and from 7.37 to 9.26 in the plane of a and c, with a mean of 11.2. Of the 7.36 that the ions add to the mean, 1.79 comes from the vibration at 327 cm⁻¹ (kinetic energy 73% O and 21% Ca), 1.40 from that at 492 cm⁻¹ (90% O) and 1.33 from that at 200 cm⁻¹ (80% Ca and 16% O). The lowest vibration that adds 0.1 or more is at 121 cm⁻¹ (90% O), and adds 0.32. The polar vibrations' mean frequency, weighted by what each adds and taken over inverse squares, is 256 cm⁻¹.", "Optical vibrations at Γ, without the longitudinal shift, run from 95 to 993 cm⁻¹, and number 24. The lowest one's kinetic energy is 73% O and 27% V, and the highest one's 80% O and 20% V. With the field that a long polar wave brings, the highest frequency in any direction is 1040 cm⁻¹, and that vibration's kinetic energy is 73% O and 27% V."]}, "run_times": {"this_calculation": ["Our DFT code, PBEsol DFPT Γ-point phonons, permittivity and Born charges with their ground state (9 atoms, 120 k-points, further k-points of its own for the field's response): 16 s on 16 vCPUs (Intel Xeon)."]}}